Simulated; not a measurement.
{"formula": "Cu2FeAsO6", "space_group": "P1", "property": "magnetic ground state among collinear orders", "method": {"name": "r²SCAN+U (U = 3 eV on Cu and 2.5 eV on Fe)", "program": "dft", "known_error": "On oxides and halides with a U in our tests, it told rightly whether a magnet has a net moment or is an antiferromagnet in 158 of 184, missed measured ordered moments by 0.3 μB on average, and gave an order to 10 of 11 that really have none. Its competing phases and elements may have used any of our builds. Put on one zero, their energies agreed within 0.13 meV per atom in nine of ten, but about one magnetic run in fifty ended in another state."}, "notes": ["The moments are spins alone, and a site's is that within a sphere whose radius is about 0.4 of its atom's shortest bond.", "A label such as Cu1 counts that element's sites, in the structure's order.", "In our tests on ten oxides and oxychlorides of divalent Cu, the gap in r²SCAN with a U missed measured ones by 0.4 eV on average, and was from 1.0 too narrow to 0.4 too wide.", "Where Cu is beyond divalent, the gap and the moments can be false: r²SCAN with a U gave both to LaCuO₃, whose films are paramagnetic metals (Wang et al., arXiv:2504.07369, 2025).", "With a U, an order of the d orbitals can distort a crystal far more than it really does."], "caution": "Some of these results are doubtful; see the notes after them.", "values": {"magnetic_order": "antiferromagnetic", "kind_of_order_is_decided_in_this_method": true, "net_moment_μB_per_formula_unit": 0.0, "site_moments_μB": {"Cu1": [0.7, -0.7], "Cu2": [0.7, -0.7], "Fe": [3.91, -3.91], "O1": [0.05, -0.05], "O5": [0.09, -0.09], "O3": [0.03, -0.03], "O4": [0.05, -0.05], "O6": [0.19, -0.19], "O2": [0.04, -0.04]}, "list_of_orders": [{"order": "the ground state's order (spins opposed in all of the Cu1–Fe pairs at 2.80 Å, all of the Cu2–Fe pairs at 2.94 Å, none at 3.00 Å, all at 3.02 Å and none of the Cu1–Fe pairs at 3.28 Å)", "energy_meV_per_magnetic_atom": -11.5}, {"order": "spins opposed in none of the Cu1–Fe pairs at 2.80 Å, all of the Cu2–Fe pairs at 2.94 Å, all at 3.00 Å, all at 3.02 Å and all of the Cu1–Fe pairs at 3.28 Å", "energy_meV_per_magnetic_atom": -10.4}, {"order": "spins opposed in none of the Cu1–Fe pairs at 2.80 Å, none of the Cu2–Fe pairs at 2.94 Å, all at 3.00 Å, none at 3.02 Å and none of the Cu1–Fe pairs at 3.28 Å", "energy_meV_per_magnetic_atom": -10.3}, {"order": "Cu opposed to Fe (spins opposed in all of the Cu1–Fe pairs at 2.80 Å, all of the Cu2–Fe pairs at 2.94 Å, all at 3.00 Å, all at 3.02 Å and all of the Cu1–Fe pairs at 3.28 Å)", "energy_meV_per_magnetic_atom": -6.9}, {"order": "parallel spins", "energy_meV_per_magnetic_atom": 0}]}, "structure": {"cell": {"a": 4.965, "b": 5.066, "c": 5.272, "alpha": 63.8, "beta": 62.14, "gamma": 60.75}, "sites": [["Cu", "1a", 0, 0, 0], ["Cu", "1a", 0.4887, 0.5007, 0.5212], ["Fe", "1a", 0.2089, 0.2153, 0.3726], ["As", "1a", 0.6966, 0.7047, 0.8996], ["O", "1a", 0.0554, 0.8105, 0.6878], ["O", "1a", 0.3335, 0.587, 0.1927], ["O", "1a", 0.4192, 0.0472, 0.715], ["O", "1a", 0.5971, 0.9346, 0.1558], ["O", "1a", 0.7927, 0.4565, 0.6856], ["O", "1a", 0.9066, 0.3465, 0.1673]], "relaxed_in": "r²SCAN+U (U = 3 eV on Cu and 2.5 eV on Fe)", "starting_structure": "a calculated one from the Alexandria database"}, "ground_state": {"method": "r²SCAN+U", "program": "dft", "energy_above_hull_meV_per_atom": 101}, "notes_on_the_results": {"notes": ["By their coarse meshes of k-points, the list's energies can be several meV off.", "The crystal's relaxation began in space group R3 with 10 atoms in the primitive cell, and didn't keep that symmetry.", "Spins are opposed in all of the Cu1–Fe pairs at 2.81 Å and in all of the Cu2–Fe pairs at 2.94 Å. The spins form (101) layers 1.6 to 2.1 Å apart, two up and two down.", "This is the lowest state found from 23 collinear starts. The list's distances and energies, per Cu or Fe atom, are from rougher runs with fewer k-points, on the structure relaxed from parallel spins. With the two compared states relaxed and with the full k-points, this state lies 13.8 meV per Cu or Fe atom below parallel spins. The list leaves out further states, from −9.7 up.", "The electrons with a U may settle in several states, and this is the lowest that a search found in this cell. The orbitals with a U have less symmetry than the starting structure, and the atoms were free to follow. A run that starts from free atoms' orbitals, with high parallel spins, ends instead in a metal. That lies 31 meV per atom above the lowest state that a search of the orbitals finds, with both on a starting guess that a learned potential had relaxed and DFT hadn't."]}}